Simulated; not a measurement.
{"formula": "Cu2HgIn2S5", "space_group": "Cm", "property": "pair of antisites", "of": {"defect": "Cu and Hg on each other's sites", "charge": 0}, "method": {"name": "r²SCAN supercell, relaxed in a fixed cell", "program": "dft", "known_error": "It wasn't checked against measurement; in our tests larger cells changed it by up to 0.52 eV, and may change it by more where the two atoms aren't neighbours or leave their sites."}, "notes": ["Two nearby atoms of unlike elements, from among Cu, Hg and In, were exchanged in a supercell of 60 atoms that repeats every 11.2 Å, and all atoms were relaxed in the fixed cell.", "An element's sites are numbered in the order in which the structure lists them.", "The values leave out spin–orbit coupling.", "The remaining notes are on the crystal's structure and ground state.", "r²SCAN puts Cu's and Ag's filled d levels too high, so such a compound's gap is typically 0.6 to 1.1 eV too narrow, and can close."], "structure": {"cell": {"a": 20.693, "b": 3.966, "c": 5.594, "beta": 105.4}, "sites": [["Cu", "2a", 0, 0, 0], ["Cu", "2a", 0.1904, 0, 0.1943], ["Hg", "2a", 0.4031, 0, 0.4162], ["In", "2a", 0.5949, 0, 0.6054], ["In", "2a", 0.7924, 0, 0.8068], ["S", "2a", 0.0946, 0, 0.3321], ["S", "2a", 0.2857, 0, 0.526], ["S", "2a", 0.4997, 0, 0.7936], ["S", "2a", 0.6939, 0, 0.9818], ["S", "2a", 0.9012, 0, 0.1216]], "relaxed_in": "r²SCAN", "starting_structure": "a calculated one, made by putting other elements into a structure from the Materials Project or the Crystallography Open Database and relaxing it with the learned potential PET-OMat"}, "values": {"energy_to_exchange_two_nearby_atoms_eV": 0.07}, "ground_state": {"method": "r²SCAN", "program": "dft", "energy_above_hull_meV_per_atom": 13, "magnetic_order": "none"}, "notes_on_the_results": {"notes": ["The cheapest pair is Cu1–Hg (3.89 Å), whose exchange takes 0.07 eV.", "The mean distance to the atoms that were nearest to each site goes from 2.30 to 2.57 Å with Hg on Cu1's site (4 S, which end at 2.47 to 2.68 Å) and from 2.57 to 2.32 Å with Cu on Hg's site (4 S).", "A learned potential (PET-OMat) gave DFT its first guesses, and found no other low minimum by pushing the atoms around this pair, leaving aside any in which it goes back. Also relaxed: Hg–In2 (4.08 Å), 0.01 eV higher; Cu1–Hg (3.98 Å), 0.07 eV higher; Cu1–In2 (4.14 Å), 0.16 eV higher; Cu2–Hg (4.24 Å), 0.24 eV higher; Hg–In1 (3.83 Å), 0.26 eV higher; Cu2–In2 (3.94 Å), 0.50 eV higher; Cu1–In1 (3.87 Å), 0.62 eV higher; Cu1–In1 (3.97 Å), 0.65 eV higher; Cu2–In2 (4.04 Å), 0.68 eV higher; Cu2–In1 (3.94 Å), 1.06 eV higher; Cu2–In1 (3.90 Å), 1.09 eV higher. Part of that comparison is only on the relaxation's coarser k-points."]}, "run_times": {"this_property": ["The learned potential PET-OMat, relaxations of a supercell with an antisite pair (60 atoms, 12 defect positions): 52 s on 16 vCPUs (AMD EPYC).", "r²SCAN relaxation in a fixed cell, 2 runs (60 atoms, 15 k-points, 4 steps): 5 s each on one H100 GPU.", "r²SCAN relaxation in a fixed cell, 11 runs (60 atoms, 15 k-points): from 30 s (4 steps) to 1.9 min (5 steps) on 16 vCPUs, summing to 12 min.", "r²SCAN single point, 20 runs: from 25 s (10 atoms, 90 k-points) to 9.5 min (60 atoms, 15 k-points, spin-polarised) on 4 vCPUs, summing to 82 min.", "r²SCAN single point, 4 runs (60 atoms): from 75 s (15 k-points, spin-polarised) to 9.0 min (135 k-points) on 16 vCPUs, summing to 13 min.", "r²SCAN single point, 5 runs (60 atoms): from 6 s (15 k-points, spin-polarised) to 11 s (135 k-points) on one H100 GPU, summing to 39 s.", "Together these used 13 vCPU-hours and 50 s of an H100.", "Its runs, timed or not, include those on the perfect crystal."]}}